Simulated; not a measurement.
{"formula": "Ba2GaSi3", "space_group": "Fmmm", "property": "orbital make-up of the electronic states", "method": {"name": "r²SCAN, with Löwdin's projections of the states", "program": "our DFT code", "known_error": "In our tests on 61 crystals, our DFT code and VASP agreed within 0.05 eV on a centre and 1 point on a share nine times in ten, but another choice of orbitals often changes a share by 10 to 60% of itself, and typically moves a centre by 0.1 eV, or by 0.3 for an early metal's d and 0.7 for a metal's p."}, "notes": ["Our DFT code projects the states on free atoms' orbitals, made orthogonal by Löwdin's method, and our own script averages over energy, so counts and shares are approximate.", "A shell's centre is the mean energy of the middle 80% of its filled states, over all its element's atoms, and its marks are the means around their 10% and 90% points. Its count includes its share of the bonds, so a formally empty shell has one too.", "Energies are from the Fermi level, and states are counted down to −17 eV. A shell may have gaps between its marks, so its centre is a mean and needn't be a level. Weight in a distant band can pull a mark far out, and the centre too.", "Densities of states are of both spins, and are converged to about 5%, except beside narrow peaks and in dips. Those at the Fermi level are averaged over about 0.1 eV, so beside a steep edge they take in its tail.", "The rest of the states lies in shells that aren't named, such as most elements' outer s, or in no orbital, as between the atoms. Most metals' empty p shells aren't projected on, so their neighbours' counts and shares take in part of that weight.", "The empty d shell of Ba is projected on for the shares, and not for the counts.", "The d shell of Ba is wide enough to take in part of the neighbours' states, so its weight at the Fermi level can be too high.", "These states are calculated without spin–orbit coupling, which would split Ba 5p."], "values": {"filled_shells": {"Ba 5p": {"electrons_per_atom": 6.0, "centre_eV": -13.81, "lower_mark_eV": -14.2, "upper_mark_eV": -12.9}, "Ga 4s": {"electrons_per_atom": 1.1, "centre_eV": -7.6, "lower_mark_eV": -10.5, "upper_mark_eV": -3.8}, "Ga 4p": {"electrons_per_atom": 2.7, "centre_eV": -3.37, "lower_mark_eV": -9.9, "upper_mark_eV": -0.5}, "Si 3p": {"electrons_per_atom": 3.3, "centre_eV": -3.53, "lower_mark_eV": -8.5, "upper_mark_eV": -1.0}}, "states_at_the_fermi_level_per_eV_per_atom": 0.45, "mean_states_per_eV_per_atom_in_ranges_from_the_fermi_level": {"−1.5 to 0 eV": 0.35, "−0.3 to 0 eV": 0.39, "0 to 0.3 eV": 0.46, "0 to 1.5 eV": 0.48}, "shares_at_the_fermi_level_percent": {"Ba 5d": 46, "Si 3p": 25, "Ga 4p": 9, "Ga 4s": 3, "the rest": 17}, "states_at_the_fermi_level_per_eV_per_atom_of_its_element": {"Ba 5d": 0.61, "Ga 4s": 0.084, "Ga 4p": 0.25, "Si 3p": 0.22}}, "structure": {"cell": {"a": 8.322, "b": 10.302, "c": 14.416}, "sites": [["Ba", "8f", 0.25, 0.25, 0.25], ["Ba", "8h", 0, 0.247, 0], ["Ga", "8i", 0, 0, 0.3335], ["Si", "8i", 0, 0, 0.1647], ["Si", "16n", 0.247, 0, 0.0823]], "relaxed_in": "r²SCAN", "starting_structure": "a calculated one from the Alexandria database"}, "ground_state": {"method": "r²SCAN", "program": "our DFT code", "energy_above_hull_meV_per_atom": 20, "magnetic_order": "none"}, "notes_on_the_results": {"notes": ["Within 1.5 eV of the Fermi level the density of states, per eV and atom and averaged over about 0.1 eV, is highest (0.56) at +0.40 eV. Within 1.5 eV of the Fermi level it is lowest (0.19) at −1.40 eV."]}, "run_times": {"this_property": ["Our DFT code, r²SCAN single point with density of states, 2 runs (12 atoms, 6×6×6 k-mesh, 11×11×11 k-mesh for the density of states): 35 s each on 16 vCPUs (AMD EPYC).", "Of these, the runs added for the analysis of the shells (methods run: r²SCAN) used 9.3 vCPU-minutes.", "Of these, the runs added for the analysis of the Fermi level (methods run: r²SCAN) used 9.3 vCPU-minutes.", "A calculation may also rest on runs that weren't added for it."]}}